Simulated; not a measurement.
{"formula": "La2ScNiIr2Sn3", "space_group": "Amm2", "property": "Mössbauer parameters", "of": {"nucleus": "119Sn"}, "method": {"name": "r²SCAN", "program": "dft", "known_error": "In our tests its isomer shifts missed 27 measured ones by 0.12 mm/s on average, and its splittings were typically a quarter off, and too large for tin(II)."}, "notes": ["The parameters are for atoms at rest. Velocities are for the γ ray of 23.87 keV. The splitting has the sign of eQVzz, for the excited level's tabulated quadrupole moment Q of −132 mb (Stone, IAEA, INDC(NDS)-0833, 2021). A site's number counts its element's sites in the structure's order.", "The isomer shift is against CaSnO₃ or SnO₂, from the density at the nucleus by a straight line that is fitted to the measured shifts of 27 sites. How well it ranks similar crystals hasn't been tested.", "Spin–orbit coupling is left out, which can move the gradients at and beside Ir and Sn. In our tests it moved some heavy elements' by next to nothing, and Bi's in Bi₂Se₃ by over half."], "values": {"sites": {"Sn1": {"isomer_shift_mm_per_s": 1.73, "quadrupole_splitting_mm_per_s": 0.95, "Vzz_1e21_V_per_m2": -10.4, "asymmetry": 0.77, "Vzz_axis": "along b"}, "Sn2": {"isomer_shift_mm_per_s": 1.81, "quadrupole_splitting_mm_per_s": -0.87, "Vzz_1e21_V_per_m2": 10.3, "asymmetry": 0.34, "Vzz_axis": "at 58° to its shortest bond (to Ni)"}}, "mean_isomer_shift_mm_per_s": 1.78}, "structure": {"cell": {"a": 4.043, "b": 12.663, "c": 7.556}, "sites": [["La", "4d", 0, 0.2074, 0], ["Sc", "2a", 0, 0, 0.3888], ["Ni", "2a", 0, 0, 0.7759], ["Ir", "4e", 0.5, 0.1437, 0.2977], ["Sn", "2b", 0.5, 0, 0.0289], ["Sn", "4e", 0.5, 0.1208, 0.6645]], "relaxed_in": "r²SCAN", "starting_structure": "a calculated one from the Open Quantum Materials Database"}, "ground_state": {"method": "r²SCAN", "program": "dft", "energy_above_hull_meV_per_atom": 97, "magnetic_order": "none"}, "notes_on_the_results": {"notes": ["By Löwdin's projections, Sn1's valence shell holds 1.37 s and 2.89 p electrons, of which the p orbital along the axis of Vzz holds 0.99 electrons, and the two across it 0.95 each on average; Sn2's valence shell holds 1.38 s and 2.92 p electrons, of which the p orbital along the axis of Vzz holds 0.90 electrons, and the two across it 1.01 each on average. These counts move charge from anions to cations, so they compare only between sites with like neighbours, and to about 0.03 electron. In our tests an imbalance of under 0.2 electron followed the gradient poorly. In a few test crystals an s electron was worth about +3.6 mm/s of shift, and a p electron −0.4."]}, "run_times": {"this_property": ["r²SCAN single point with electric field gradients, 2 runs (9 atoms): 28 s (960 k-points) and 48 s (2,112 k-points) on 16 vCPUs (AMD EPYC).", "r²SCAN single point (9 atoms, 480 k-points): 67 s on 4 vCPUs (AMD EPYC).", "Together these used 25 vCPU-minutes."]}}